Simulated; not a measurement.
{"material": "amorphous Zr₇₈Si₂₂ oxide", "family": "amorphous high-κ oxides", "design": {"base": "Zr", "second": "Si", "second_percent": 22, "third": null, "third_percent": 0, "fourth": null, "fourth_percent": 0, "nitrogen": 0}, "nominal_atomic_percent": {"O": 66.67, "Si": 7.33, "Zr": 26.0}, "method": "One cell of this glass, which learned potentials quenched from the melt and DFT then relaxed. One cell's values scatter about the glass's. Springs kept the hot anions from pairing. So fast a quench leaves more disorder than a real glass has, and the composition may really crystallise or unmix. VASP then calculated the cells in r²SCAN+rVV10 at one k-point, without spin. A cell counts as relaxed if no force is over 0.15 eV/Å. A learned potential proposes how the ions follow a strain or a field, and directions in which it slides are pinned. That can leave one cell's modulus a fifth too high. The moduli are Voigt's averages, an upper bound. Neighbours are counted within 1.32 times the cation's usual distance to its three nearest anions, and their means are over the cations. The mean bond length averages each kind of bond's median. The formation energy is from the elements' crystals and molecules, whose runs had their own cutoff and k-meshes, with no correction. The electrons' responses are plain r²SCAN's. The spectrum is of independent electrons on a finer mesh, with the empty bands raised by HSE06's shift. Tauc's line is fitted where α is 30,000 to 200,000 per cm, and no gap is given where it ends well below the cells' lowest transitions. The index is at 633 nm, from ε∞ in a finite field, with that spectrum's dispersion.", "check_against_measurements": {"summary": "Against measurements on dense films and bulk glasses of oxides and oxynitrides, this method's mean error, and its root-mean-square error in a change, were: density 1% low and 5% (45 cases); Young's modulus 18% low and 21% (29 cases); index 1% high and 3% (34 cases); dielectric constant κ 3% low and 37% (76 cases); Tauc gap 13% low and 23% (31 cases, and 1 with no value). Over amorphous materials of all sorts, they were 1% high and 2% for 50 bond lengths, and 1% high and 13% for 53 coordination numbers. No formation energy or thermal conductivity was compared.", "properties": {"density": {"bar": "met", "least_change_taken_as_resolved": "12%"}, "Young's modulus": {"bar": "missed, with an error in a change of 21% (23% among films), against a bar of 11% and 64% for predicting no change", "least_change_taken_as_resolved": "26%"}, "refractive index": {"bar": "missed, with an error in a change of 4.1% among films, against a bar of 3.5% and 19% for predicting no change", "least_change_taken_as_resolved": "7%"}, "dielectric constant κ": {"bar": "missed, with an error in a change of 37% (45% among films), against a bar of 15% and 90% for predicting no change", "least_change_taken_as_resolved": "57%"}, "Tauc gap": {"bar": "missed, with an error in a change of 23%, against a bar of 9% and 39% for predicting no change", "least_change_taken_as_resolved": "26%"}, "mean bond length": {"bar": "missed, with an error in a change of 2.7% among films, against a bar of 2% and 22% for predicting no change", "least_change_taken_as_resolved": "4%"}, "mean coordination number": {"bar": "missed, with an error in a change of 13% (15% among films), against a bar of 10% and 69% for predicting no change", "least_change_taken_as_resolved": "17%"}}}, "known_limit": "In the comparison with measurements, five of nine films with much La or Zr had a calculated κ of 1.6 to 1.8 times the measured one, though two of LaLuO₃ had a third too little. So a rise in κ that comes from adding either may not be real.", "atoms_in_the_cell": {"O": 66, "Si": 7, "Zr": 26}, "density_g_per_cm3": 4.899, "youngs_modulus_gpa": 124.16, "mean_coordination": 5.909, "mean_bond_length_angstrom": 2.052, "formation_energy_ev_per_atom": -3.503, "static_dielectric_constant": 22.506, "refractive_index": 2.068, "tauc_gap_ev": 5.327, "bulk_modulus_gpa": 121.994, "shear_modulus_gpa": 46.664, "electronic_dielectric_constant": 4.144, "hse06_gap_between_levels_at_gamma_ev": 5.215, "failures": [], "structure_from_the_learned_potential": {"cubic_cell_side_angstrom": 10.716, "positions_angstrom": {"O": [[0.91, 2.645, 0.475], [7.302, 10.337, 9.626], [7.594, 3.578, 0.409], [3.775, 0.674, 9.102], [1.67, 10.596, 4.103], [9.2, 1.133, 0.666], [7.536, 6.516, 1.728], [3.433, 8.08, 6.455], [0.947, 6.828, 0.951], [8.54, 3.903, 2.859], [4.343, 9.931, 4.136], [2.57, 8.219, 8.836], [0.796, 4.448, 2.304], [3.915, 2.668, 3.307], [4.333, 6.659, 2.996], [8.373, 6.413, 5.623], [8.39, 9.674, 7.086], [2.166, 0.921, 1.746], [6.787, 8.384, 4.084], [7.432, 3.141, 8.501], [10.132, 7.865, 8.477], [5.449, 9.748, 6.651], [9.487, 8.36, 0.34], [1.677, 4.863, 9.696], [5.91, 3.028, 4.896], [3.391, 9.361, 0.549], [2.631, 5.211, 4.228], [9.091, 2.713, 5.729], [9.332, 5.144, 7.849], [6.75, 2.074, 2.362], [3.288, 4.824, 1.398], [1.448, 2.89, 4.543], [0.672, 9.545, 1.619], [5.8, 5.296, 10.254], [7.419, 10.202, 1.603], [3.813, 5.979, 8.214], [4.539, 3.207, 8.648], [6.697, 5.027, 7.288], [10.235, 1.728, 3.124], [3.958, 4.05, 6.097], [9.142, 9.883, 3.502], [3.797, 6.863, 0.084], [6.554, 1.362, 7.03], [7.197, 0.634, 4.375], [5.939, 4.518, 2.415], [4.993, 8.932, 9.361], [9.234, 1.209, 8.099], [1.076, 2.853, 7.122], [5.757, 6.002, 5.02], [4.748, 0.349, 2.001], [0.036, 4.989, 5.368], [10.342, 0.247, 5.816], [9.376, 5.905, 10.322], [6.315, 7.532, 6.801], [0.384, 10.526, 9.507], [5.875, 8.352, 1.3], [10.696, 8.357, 5.938], [3.588, 2.788, 0.137], [7.669, 7.361, 9.192], [9.652, 3.372, 9.678], [1.654, 10.332, 7.134], [3.542, 1.058, 6.106], [1.564, 6.25, 7.023], [5.884, 1.536, 10.334], [1.999, 8.154, 3.29], [10.003, 7.682, 2.82]], "Si": [[9.199, 7.424, 9.744], [4.442, 1.987, 9.745], [3.64, 8.292, 10.086], [0.009, 8.058, 1.403], [7.207, 3.605, 1.988], [6.892, 6.172, 6.166], [2.845, 7.097, 7.605]], "Zr": [[0.457, 0.666, 0.518], [0.197, 4.552, 0.152], [1.998, 4.388, 6.017], [5.776, 3.188, 6.941], [10.457, 9.896, 7.706], [0.18, 9.211, 4.163], [8.472, 0.886, 2.669], [2.953, 9.939, 2.529], [10.124, 6.505, 6.578], [6.785, 9.032, 8.117], [4.642, 4.548, 4.107], [2.329, 6.276, 2.535], [7.666, 4.909, 9.434], [7.83, 8.347, 2.458], [2.416, 2.95, 1.922], [9.853, 3.18, 7.625], [5.306, 1.216, 3.81], [5.728, 10.16, 0.459], [1.547, 1.158, 5.652], [10.209, 3.571, 3.896], [3.64, 10.269, 7.436], [5.598, 6.348, 1.351], [5.136, 8.287, 5.103], [7.965, 1.632, 9.805], [3.694, 4.854, 9.917], [8.216, 0.816, 6.1]]}}, "structure_relaxed_by_dft": {"cubic_cell_side_angstrom": 10.71, "positions_angstrom": {"O": [[0.903, 2.657, 0.518], [7.273, 10.331, 9.604], [7.584, 3.583, 0.388], [3.795, 0.707, 8.997], [1.648, 10.581, 4.08], [9.191, 1.125, 0.653], [7.523, 6.523, 1.703], [3.431, 8.094, 6.481], [0.932, 6.828, 0.965], [8.568, 3.936, 2.814], [4.282, 9.82, 4.141], [2.514, 8.189, 8.855], [0.838, 4.474, 2.312], [3.93, 2.659, 3.311], [4.334, 6.75, 3.068], [8.385, 6.422, 5.649], [8.398, 9.648, 7.081], [2.176, 0.931, 1.76], [6.775, 8.353, 4.075], [7.484, 3.14, 8.471], [10.139, 7.865, 8.484], [5.478, 9.738, 6.587], [9.461, 8.356, 0.343], [1.695, 4.867, 9.753], [5.92, 3.013, 4.915], [3.368, 9.395, 0.529], [2.656, 5.223, 4.254], [9.09, 2.688, 5.701], [9.334, 5.142, 7.857], [6.75, 2.094, 2.386], [3.402, 4.84, 1.476], [1.462, 2.9, 4.511], [0.648, 9.553, 1.635], [5.792, 5.324, 10.269], [7.414, 10.205, 1.577], [3.822, 5.98, 8.22], [4.572, 3.242, 8.654], [6.7, 5.038, 7.319], [10.209, 1.729, 3.122], [3.964, 4.014, 6.104], [9.09, 9.895, 3.527], [3.77, 6.88, 0.116], [6.556, 1.345, 7.042], [7.139, 0.615, 4.377], [5.958, 4.536, 2.429], [4.966, 8.924, 9.342], [9.246, 1.187, 8.069], [1.078, 2.829, 7.091], [5.795, 5.932, 5.013], [4.753, 0.318, 2.073], [0.032, 4.965, 5.4], [10.341, 0.231, 5.783], [9.356, 5.899, 10.31], [6.268, 7.515, 6.772], [0.391, 10.515, 9.512], [5.857, 8.358, 1.296], [0.02, 8.355, 5.953], [3.567, 2.788, 0.119], [7.664, 7.361, 9.16], [9.692, 3.34, 9.661], [1.686, 10.389, 7.115], [3.606, 1.052, 5.908], [1.575, 6.233, 7.032], [5.867, 1.537, 10.336], [1.953, 8.13, 3.29], [9.963, 7.696, 2.823]], "Si": [[9.187, 7.421, 9.734], [4.438, 1.997, 9.717], [3.611, 8.303, 10.076], [10.702, 8.061, 1.408], [7.21, 3.609, 1.977], [6.9, 6.164, 6.177], [2.839, 7.098, 7.621]], "Zr": [[0.458, 0.68, 0.529], [0.179, 4.552, 0.173], [2.014, 4.378, 6.016], [5.804, 3.188, 6.948], [10.482, 9.898, 7.701], [0.145, 9.217, 4.169], [8.427, 0.897, 2.655], [2.933, 9.913, 2.53], [10.138, 6.509, 6.599], [6.762, 9.023, 8.085], [4.651, 4.504, 4.102], [2.317, 6.272, 2.548], [7.643, 4.924, 9.428], [7.812, 8.352, 2.443], [2.443, 2.952, 1.924], [9.84, 3.182, 7.613], [5.216, 1.154, 3.942], [5.704, 10.17, 0.472], [1.524, 1.171, 5.605], [10.192, 3.568, 3.902], [3.691, 10.29, 7.321], [5.567, 6.36, 1.385], [5.092, 8.161, 5.018], [7.967, 1.607, 9.776], [3.715, 4.868, 9.928], [8.211, 0.777, 6.077]]}}, "run_times": ["melt and quench on the learned potential PET-MAD-S 1.6 (with VASP's single points, to correct its pressure), 6 runs (99 to 102 atoms): 4,389 to 6,895 s each on 4 vCPUs (AMD EPYC, Intel Xeon).", "r²SCAN+rVV10 relaxation in VASP, 6 runs (99 to 102 atoms): 283 to 680 s each on 16 vCPUs (AMD EPYC, Intel Xeon).", "r²SCAN response to a field in VASP, 4 runs (99 to 102 atoms): 1,019 to 2,737 s each on 16 vCPUs (AMD EPYC, Intel Xeon).", "r²SCAN+rVV10 force constants in VASP, 4 runs (99 to 102 atoms): 545 to 965 s each on 16 vCPUs (AMD EPYC, Intel Xeon).", "r²SCAN+rVV10 elastic constants in VASP, 6 runs (99 to 102 atoms): 671 to 5,325 s each on 16 vCPUs (AMD EPYC, Intel Xeon).", "HSE06 levels in VASP, 4 runs (99 to 102 atoms): 140 to 299 s each on 16 vCPUs (AMD EPYC, Intel Xeon).", "r²SCAN optical spectrum in VASP, 4 runs (99 to 102 atoms): 771 to 959 s each on 16 vCPUs (AMD EPYC)."]}